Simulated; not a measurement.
{"formula": "NiIr4", "space_group": "I4/m", "property": "plasma frequency and Fermi velocity", "method": {"name": "r²SCAN", "program": "The DFT code and BoltzTraP2 26.3.1", "known_error": "In our tests on 28 metals, its plasma frequencies missed the measured ones by 13% in the median and were mostly too high, most of all in the magnets Fe and FeSn, at 1.7 and 2.6 times the measured."}, "notes": ["BoltzTraP2 interpolated the bands from 3162 irreducible k-points. The sums over the Fermi surface are at 300 K, without spin–orbit coupling. The plasma frequency is Drude's, unscreened. All electrons are taken to have one mean free path λ, which isn't calculated. Correlations that make electrons heavier are left out.", "These are the figures of the magnetic order that is given, and can change much with that order.", "The remaining notes are on the crystal's structure and ground state.", "r²SCAN can give a metal moments that are too large, or that the real one lacks, and can choose the wrong order."], "values": {"plasma_frequency_eV": 5.53, "rms_fermi_velocity_1e5_m_per_s": 3.94, "resistivity_times_mean_free_path_1e-16_ohm_m2": 6.91, "lowest_plasma_frequency_eV": 5.49, "highest_plasma_frequency_eV": 5.61, "resistivity_times_mean_free_path_along_best_axis_1e-16_ohm_m2": 6.8, "resistivity_times_mean_free_path_along_worst_axis_1e-16_ohm_m2": 6.97, "spin_polarisation_of_current_percent": -36}, "structure": {"cell": {"a": 5.993, "c": 3.783}, "sites": [["Ni", "2a", 0, 0, 0], ["Ir", "8h", 0.2016, 0.3983, 0]], "relaxed_in": "r²SCAN", "starting_structure": "a calculated one from the Alexandria database"}, "ground_state": {"method": "r²SCAN", "program": "dft", "energy_above_hull_meV_per_atom": 17, "magnetic_order": "ferromagnetic"}, "notes_on_the_results": {"notes": ["The plasma frequency is 5.49 eV in the ab plane and 5.61 along c, with a root mean square of 5.53.", "The resistivity times λ is 6.97 × 10⁻¹⁶ Ω m² in the ab plane and 6.80 along c, with a harmonic mean of 6.91.", "The mean plasma frequency is 3.13 eV for the majority spin and 4.56 eV for the minority spin, which add in squares. In these sums the two spins have 0.39 and 0.63 states per eV and atom, with root-mean-square velocities of 3.61 and 4.14 × 10⁵ m/s. With one relaxation time, the current's spin polarisation is 36%, in favour of the minority spin."]}, "run_times": {"this_property": ["r²SCAN single point with band energies, 11 runs (5 atoms, 1,440 k-points, spin-polarised): from 10 s (bands at 320 k-points) to 21 s (bands at 791 k-points) on 16 vCPUs (AMD EPYC), summing to 2.8 min.", "BoltzTraP2, band interpolation and Boltzmann transport, 4 runs (5 atoms, 16 bands): from 11 s (168 irreducible k-points) to 92 s (3,162 irreducible k-points) on 4 vCPUs, summing to 2.4 min.", "Together these used 55 vCPU-minutes."]}}